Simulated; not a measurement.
{"formula": "Y3Pd12Sn", "space_group": "P4/mmm", "property": "Mössbauer parameters", "of": {"nucleus": "119Sn"}, "method": {"name": "r²SCAN", "program": "dft", "known_error": "In our tests its isomer shifts missed 27 measured ones by 0.12 mm/s on average, and its splittings were typically a quarter off, and too large for tin(II)."}, "notes": ["The parameters are for atoms at rest. Velocities are for the γ ray of 23.87 keV. The splitting has the sign of eQVzz, for the excited level's tabulated quadrupole moment Q of −132 mb (Stone, IAEA, INDC(NDS)-0833, 2021).", "The isomer shift is against CaSnO₃ or SnO₂, from the density at the nucleus by a straight line that is fitted to the measured shifts of 27 sites. How well it ranks similar crystals hasn't been tested.", "Spin–orbit coupling is left out, which can move the gradients at and beside Sn. In our tests it moved some heavy elements' by next to nothing, and Bi's in Bi₂Se₃ by over half."], "values": {"sites": {"Sn": {"isomer_shift_mm_per_s": 1.75, "quadrupole_splitting_mm_per_s": 0.2, "Vzz_1e21_V_per_m2": -2.35, "asymmetry": 0, "Vzz_axis": "along c"}}}, "structure": {"cell": {"a": 4.082, "c": 16.217}, "sites": [["Y", "1a", 0, 0, 0], ["Y", "2g", 0, 0, 0.2526], ["Pd", "1c", 0.5, 0.5, 0], ["Pd", "1d", 0.5, 0.5, 0.5], ["Pd", "2h", 0.5, 0.5, 0.2548], ["Pd", "4i", 0, 0.5, 0.1268], ["Pd", "4i", 0, 0.5, 0.3815], ["Sn", "1b", 0, 0, 0.5]], "relaxed_in": "r²SCAN", "starting_structure": "a calculated one from the Alexandria database"}, "ground_state": {"method": "r²SCAN", "program": "dft", "energy_above_hull_meV_per_atom": 4, "magnetic_order": "none"}, "notes_on_the_results": {"notes": ["At Sn, a coarser mesh of k-points changes the quadrupole splitting by 0.01 mm/s.", "By Löwdin's projections, Sn's valence shell holds 1.43 s and 2.43 p electrons, of which the p orbital along the axis of Vzz holds 0.84 electrons, and the two across it 0.80 each on average. These counts move charge from anions to cations, so they compare only between sites with like neighbours, and to about 0.03 electron. In our tests an imbalance of under 0.2 electron followed the gradient poorly. In a few test crystals an s electron was worth about +3.6 mm/s of shift, and a p electron −0.4."]}, "run_times": {"this_property": ["r²SCAN single point with electric field gradients (16 atoms, 676 k-points): 16 s on 16 vCPUs (AMD EPYC).", "r²SCAN single point with electric field gradients (16 atoms, 324 k-points): 24 s on 4 vCPUs (AMD EPYC).", "r²SCAN single point (16 atoms, 768 k-points): 28 s on 16 vCPUs (AMD EPYC).", "Together these used 13 vCPU-minutes."]}}